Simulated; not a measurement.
{"formula": "K4CuV5O15Cl", "space_group": "P4", "property": "relaxed structure and formation energy", "method": {"name": "r²SCAN", "program": "dft", "known_error": "On oxides and halides in our tests, it missed measured formation enthalpies by 0.07 eV per atom and volumes by 1% on average. Its competing phases and elements may have used any of our builds. Put on one zero, their energies agreed within 0.13 meV per atom in nine of ten, but about one magnetic run in fifty ended in another state."}, "notes": ["A learned potential took the relaxation's first steps, and DFT finished it. No distortion of lower symmetry was looked for, except any that an order of spins or orbitals brings, so the crystal may be unstable against one.", "The hull is built from a list of measured and predicted phases of these elements, in the same method. Most of those were relaxed by a learned potential and then loosely by DFT, which in a few left the potential's cell as it was.", "In our tests the cohesive energies of 22 transition metals missed by 0.4 eV per atom on average, and a compound carries its elements' errors in proportion.", "A label such as V1 counts that element's sites, in the structure's order.", "Our list of phases has no other structure of this formula, so none was compared.", "r²SCAN can choose the wrong magnetic order, or give one to a crystal that really has none."], "caution": "Some of these results are doubtful; see the notes after them.", "values": {"formation_energy_eV_per_atom": -2.385, "energy_above_hull_meV_per_atom": 0, "cohesive_energy_eV_per_atom": 5.25, "band_gap_eV": 0.65, "gap_is_direct": true, "least_direct_gap_eV": 0.65, "density_g_per_cm3": 2.91, "volume_Å3_per_atom": 16.44, "magnetic_order": "ferromagnetic", "kind_of_order_is_decided_in_this_method": false, "net_moment_μB_per_formula_unit": 1.0, "dimensions_of_bonding": 3, "is_polar": true, "nearest_neighbours_Å": {"V–O": 1.58, "Cu–O": 1.94, "Cu–Cl": 2.54, "K–O": 2.82}, "neighbours": {"K": "8 O at 2.82 to 3.35 Å and 1 Cl at 3.18 Å [1 more O at 3.78 Å]", "Cu": "4 O at 1.94 Å and 2 Cl at 2.54 and 2.93 Å [CuO₄Cl₂ octahedron, uneven bonds, angles 84 to 96°]", "V1": "5 O (1 at 1.58 and 4 at 1.87 Å) [VO₅ square pyramid]", "V2": "4 O at 1.63 to 1.80 Å [VO₄ tetrahedron, uneven bonds]", "O1": "1 V at 1.58 Å", "O2": "2 V at 1.80 Å (137° apart) and 2 K at 2.86 Å", "O3": "1 V at 1.67 Å, 1 Cu at 1.94 Å (V–O–Cu 152°) and 2 K at 2.84 and 3.14 Å", "O4": "1 V at 1.63 Å and 3 K (1 at 2.82, 1 at 2.94 and 1 at 3.00 Å)", "O5": "2 V at 1.75 and 1.87 Å (140° apart) and 2 K at 3.00 and 3.35 Å", "Cl": "2 Cu at 2.54 and 2.93 Å and 4 K at 3.18 Å"}, "shortest_distances_of_other_pairs_Å": {"V–V": 3.36, "Cu–V": 3.51, "K–V": 3.57, "K–Cu": 3.81}, "lowest_mixture_of_other_formulas": [{"formula": "K3V5O14", "space_group": "P31m", "share_of_atoms": 0.846, "formation_energy_eV_per_atom": -2.544, "structure_is_from": "the Materials Project"}, {"formula": "KCl", "space_group": "Fm-3m", "share_of_atoms": 0.077, "formation_energy_eV_per_atom": -2.238, "structure_is_from": "the Materials Project"}, {"formula": "CuO", "space_group": "C2/c", "share_of_atoms": 0.077, "formation_energy_eV_per_atom": -0.771, "structure_is_from": "the Materials Project"}], "energy_above_that_mixture_meV_per_atom": -1}, "measured": ["Measured at an unlisted temperature: a = 8.869 Å and c = 5.420 Å (Zeitschrift für Naturforschung B 49, 1459, 1994; COD 2002664). The relaxed volume is 0.2% larger. In the measured cell, the relaxed fractional coordinates put every atom within 0.06 Å of its measured place.", "Measured: volume 16.40 Å³/atom (diffraction)."], "structure": {"cell": {"a": 8.841, "c": 5.466}, "sites": [["K", "4d", 0.1533, 0.3149, 0], ["Cu", "1a", 0, 0, 0.4069], ["V", "1b", 0.5, 0.5, 0.4377], ["V", "4d", 0.138, 0.6303, 0.4703], ["O", "1b", 0.5, 0.5, 0.7268], ["O", "2c", 0, 0.5, 0.3507], ["O", "4d", 0.0929, 0.8028, 0.3686], ["O", "4d", 0.1396, 0.622, 0.7687], ["O", "4d", 0.3143, 0.5836, 0.3455], ["Cl", "1a", 0, 0, 0.8707]], "relaxed_in": "r²SCAN", "before_relaxation": {"source": "a measured one from the Crystallography Open Database", "space_group": "P4", "cell": {"a": 8.869, "c": 5.42}, "sites": [["K", "4d", 0.1564, 0.3177, 0], ["Cu", "1a", 0, 0, 0.4134], ["V", "1b", 0.5, 0.5, 0.4311], ["V", "4d", 0.139, 0.6286, 0.4701], ["O", "1b", 0.5, 0.5, 0.7182], ["O", "2c", 0, 0.5, 0.3474], ["O", "4d", 0.0943, 0.8004, 0.373], ["O", "4d", 0.1411, 0.6167, 0.7698], ["O", "4d", 0.3128, 0.583, 0.341], ["Cl", "1a", 0, 0, 0.8806]]}}, "notes_on_the_results": {"notes": ["Another state ties with parallel spins, which are shown by convention.", "The lowest orders that were compared lie within 1 meV per magnetic atom of each other, so in this method the crystal would order only below about 10 K, if at all, unless other pairs of spins couple more strongly.", "Through its 4 O and 2 Cl, Cu shares corners with 2 Cu (Cu–Cl–Cu 180°) and 4 V. Through its 5 O, V1 shares corners with 4 V (V–O–V 140°). Through its 4 O, V2 shares corners with 1 Cu and 2 V (V–O–V 137 to 140°). That count leaves out K.", "The formation energy is relative to bcc K, fcc Cu, bcc V, O₂ molecules and Cl₂ molecules.", "The relaxed crystal is itself among the listed phases, one from the Materials Project, and the Materials Project or the COD lists a sample in its space group.", "The magnetic order is undecided, since the lowest states are too close to rank with confidence.", "The gap depends on the order: in r²SCAN and on the same k-points, another state, with opposed spins and no net moment, has a gap that is 0.20 eV wider.", "The band gap is direct, at Z. Both edges of the gap belong to the minority spin. The valence bands are as high at A, to within 0.01 eV.", "Without a U, the gap in r²SCAN of a compound with moments on an open d shell can be several times too narrow."]}, "run_times": {"relaxation_and_ground_state": ["The learned potential PET-OMat, first guess at the structure, which DFT may not use (26 atoms): 10 s on 4 vCPUs (AMD EPYC).", "r²SCAN single point, 2 runs (26 atoms): 23 s (54 k-points, light settings) and 33 s (24 k-points, spin-polarised) on 4 vCPUs (AMD EPYC).", "r²SCAN single point, 12 runs (spin-polarised): from 16 s (26 atoms, 54 k-points, light settings) to 55 s (52 atoms, 45 k-points) on 16 vCPUs (AMD EPYC), summing to 7.0 min.", "r²SCAN relaxation (26 atoms, 54 k-points, spin-polarised, 8 steps): 63 s on 16 vCPUs (AMD EPYC).", "r²SCAN single point with band energies, 2 runs (26 atoms, 90 k-points, spin-polarised): 46 s (bands at 38 k-points) and 64 s (bands at 59 k-points) on 16 vCPUs (AMD EPYC).", "Together these used 2.7 vCPU-hours."]}}